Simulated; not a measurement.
{"formula": "Ga2Te5", "space_group": "Cmc2_1", "property": "Pockels effect", "method": {"name": "r²SCAN perturbation theory for χ⁽²⁾, the Raman tensors and the Born charges, and r²SCAN+rVV10 finite displacements for the vibrations at Γ, in a clamped cell at 0 K and at low optical frequency", "program": "The DFT code, with our own scripts for combining those by Veithen, Gonze and Ghosez's formula", "known_error": "In our tests on three crystals whose gaps in r²SCAN are under 1.5 eV, CdSe's r was 0.9 times the measured one, GaAs's 1.4 times, and CuCl's had the wrong sign."}, "notes": ["r is in Voigt's notation, with x, y and z along a, b and c. Symmetry gives the entries that aren't listed, and all change sign in the inverted crystal.", "Each largest value is over all polarisations of the light and directions of the field. The field's sense, which isn't given, is the one that makes r positive, and its parts' signs follow that.", "A field E changes the refractive index n by −n³rE/2.", "The values leave out spin–orbit coupling.", "The remaining notes are on the crystal's structure and ground state.", "Without spin–orbit coupling, a narrow gap in r²SCAN+rVV10 of a compound of Sb, Te, Hg or Tl can be too wide as well as too narrow."], "caution": "The crystal's structure or ground state is in some doubt; see the notes after the results.", "structure": {"cell": {"a": 4.163, "b": 16.073, "c": 13.551}, "sites": [["Ga", "4a", 0, 0.0042, 0], ["Ga", "4a", 0, 0.3868, 0.343], ["Te", "4a", 0, 0.014, 0.802], ["Te", "4a", 0, 0.1442, 0.5707], ["Te", "4a", 0, 0.239, 0.2692], ["Te", "4a", 0, 0.3083, 0.9193], ["Te", "4a", 0, 0.3969, 0.5416]], "relaxed_in": "r²SCAN+rVV10", "starting_structure": "a guess, made by putting other elements into another crystal's structure, and relaxing or resizing it with learned potentials"}, "values": {"largest_r_pm_per_V": 11.4, "largest_n3r_pm_per_V": 435, "largest_n3r_over_the_permittivity_along_the_field_pm_per_V": 34.0, "of_the_largest_r": {"light_polarised": "along c", "field": "along c", "electrons_part_pm_per_V": 9.83, "ions_part_pm_per_V": 1.58, "clamped_permittivity_along_the_field": 12.8, "vibrations_that_give_most": [{"frequency_cm-1": 116, "part_pm_per_V": 1.52, "kinetic_energy": "98% on Te"}, {"frequency_cm-1": 21, "part_pm_per_V": 0.43, "kinetic_energy": "80% on Te and 20% on Ga"}]}, "r_pm_per_V": {"r33": 11.4, "r13": 2.7, "r51": 1.82, "r42": 0.53, "r23": 0.12}, "electrons_parts_pm_per_V": {"r33": 9.83, "r13": 2.49, "r51": 3.89, "r42": 0.03, "r23": 0.03}, "ions_parts_pm_per_V": {"r33": 1.58, "r13": 0.21, "r51": -2.07, "r42": 0.51, "r23": 0.09}, "refractive_indices_for_light_polarised": {"along a": 4.205, "along b": 3.157, "along c": 3.366}}, "ground_state": {"method": "r²SCAN+rVV10", "program": "dft", "energy_above_hull_meV_per_atom": 8, "magnetic_order": "none"}, "notes_on_the_results": {"notes": ["The electrons' response keeps r²SCAN's own gap, which is about 1.0 eV on its k-mesh, though a mesh can miss the band edges. The cell is clamped, as above its acoustic resonances, so the part that a piezoelectric strain adds is left out.", "The product n³r is largest for about the same light and field as r.", "The ratio of n³r to the clamped permittivity along the field is largest for about the same light and field as r.", "The remaining notes are on the crystal's structure and ground state.", "The crystal lies 8 meV per atom above another structure of this formula, one from the Materials Project in space group I4/m."]}, "run_times": {"this_property": ["r²SCAN DFPT Raman tensors and χ⁽²⁾ with their ground state (14 atoms, 24 k-points, 192-point k-mesh for the density and further k-points of its own for the field's response): 40 min on 16 vCPUs (Intel Xeon).", "r²SCAN+rVV10 finite-difference Γ-point phonons with their ground state (14 atoms, 81 k-points): 5.5 min on 16 vCPUs (Intel Xeon).", "r²SCAN DFPT permittivity and Born charges with their ground state (14 atoms, 81 k-points, 144-point k-mesh for the density and further k-points of its own for the field's response): 1.8 min on 16 vCPUs (AMD EPYC).", "Together these used 13 vCPU-hours."]}}